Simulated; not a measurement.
{"formula": "C18H13Cl2NO2", "space_group": "P-1", "property": "Bader charges", "method": {"name": "r²SCAN+rVV10, with Bader's analysis of the density", "program": "our DFT code", "known_error": "In our tests on over 100 crystals, our DFT code's and VASP's mean charges of an element differed by 0.01 e in the median, and by about 0.3 e at most, in perchlorates, where our DFT code's match a calculation with all the electrons."}, "notes": ["Sites are numbered by element in the order of the structure's list, and are given only where an element's atoms differ by 0.05 e or more.", "A Bader charge is not an oxidation state: in a salt it's usually smaller, and in an alloy it also counts how the atoms share the space.", "Our own script averages the atoms' charges, and gives any maximum of the density on a bond between two like atoms of a non-metal or metalloid to those atoms.", "The remaining notes are on the crystal's structure and ground state.", "In a crystal of molecules, the gap in r²SCAN+rVV10 was typically 35 to 45% narrower than by G₀W₀ in our tests."], "values": {"mean_charges_e": {"C": 0.18, "H": 0.07, "O": -1.18, "N": -1.29, "Cl": -0.24}, "charges_of_unlike_sites_e": {"C1": 0.4, "C2": -0.01, "C3": 1.69, "C4": 0.8, "C5": -0.04, "C6": 0.02, "C7": -0.04, "C8": 0.52, "C9": 0.02, "C10": -0.01, "C11": 0.01, "C12": -0.02, "C13": -0.01, "C14": 0.03, "C15": 0.04, "C16": -0.04, "C17": -0.05, "C18": -0.04, "H1": 0.03, "H2": 0.08, "H3": 0.03, "H4": 0.06, "H5": 0.06, "H6": 0.02, "H7": 0.07, "H8": 0.09, "H9": 0.11, "H10": 0.09, "H11": 0.08, "H12": 0.08, "H13": 0.06, "O1": -1.14, "O2": -1.22}, "mean_basin_volumes_Å3": {"C": 9.8, "H": 6.5, "O": 16.1, "N": 15.4, "Cl": 30.9}}, "structure": {"cell": {"a": 7.898, "b": 10.021, "c": 10.55, "alpha": 109.58, "beta": 102.65, "gamma": 96.1}, "sites": [["C", "2i", 0.0143, 0.2827, 0.4014], ["C", "2i", 0.0523, 0.8782, 0.662], ["C", "2i", 0.1827, 0.4428, 0.3304], ["C", "2i", 0.1899, 0.5962, 0.1823], ["C", "2i", 0.2096, 0.0921, 0.027], ["C", "2i", 0.214, 0.467, 0.2044], ["C", "2i", 0.2397, 0.9671, 0.0499], ["C", "2i", 0.2526, 0.52, 0.9719], ["C", "2i", 0.2627, 0.3604, 0.1037], ["C", "2i", 0.2736, 0.5502, 0.8545], ["C", "2i", 0.2816, 0.3853, 0.9816], ["C", "2i", 0.2989, 0.2273, 0.1259], ["C", "2i", 0.3165, 0.4499, 0.7476], ["C", "2i", 0.3287, 0.2841, 0.8715], ["C", "2i", 0.3409, 0.3163, 0.7568], ["C", "2i", 0.3611, 0.9756, 0.171], ["C", "2i", 0.4199, 0.2353, 0.2482], ["C", "2i", 0.4516, 0.1098, 0.2698], ["H", "2i", 0.0476, 0.0666, 0.2975], ["H", "2i", 0.0839, 0.6583, 0.5599], ["H", "2i", 0.0807, 0.9166, 0.5819], ["H", "2i", 0.1351, 0.3123, 0.4857], ["H", "2i", 0.1116, 0.0859, 0.9345], ["H", "2i", 0.1742, 0.9069, 0.7459], ["H", "2i", 0.1654, 0.8627, 0.9749], ["H", "2i", 0.2545, 0.6544, 0.8507], ["H", "2i", 0.3303, 0.4719, 0.6563], ["H", "2i", 0.3542, 0.1821, 0.8771], ["H", "2i", 0.3811, 0.8774, 0.1885], ["H", "2i", 0.4891, 0.3391, 0.3273], ["H", "2i", 0.4538, 0.8825, 0.6352], ["O", "2i", 0.0531, 0.3289, 0.2921], ["O", "2i", 0.2645, 0.5166, 0.4498], ["N", "2i", 0.2066, 0.6229, 0.0732], ["Cl", "2i", 0.1266, 0.7311, 0.3068], ["Cl", "2i", 0.3859, 0.1889, 0.6159]], "relaxed_in": "r²SCAN+rVV10", "starting_structure": "a measured one from the Crystallography Open Database"}, "ground_state": {"method": "r²SCAN+rVV10", "program": "our DFT code", "energy_above_hull_meV_per_atom": 253, "magnetic_order": "none"}, "notes_on_the_results": {"notes": ["The remaining notes are on the crystal's structure and ground state.", "Its volume ends 8% smaller than in the measured structure from which it began. The calculation leaves out thermal and zero-point expansion."]}, "run_times": {"this_property": ["Our DFT code, r²SCAN+rVV10 single point with Bader charges (72 atoms, 60 k-points): 44 s on 16 vCPUs (AMD EPYC)."]}}